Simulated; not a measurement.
{"material": "A free film of α (corundum, R-3c) Al2O3 with (01-12) faces, 8 layers of cations thick, in a 2×2 cell, at its crystal's own lattice, bare, doped with 1 × (1 Y for Al) in the cell", "series": ["A free film of α (corundum, R-3c) Al2O3 with (01-12) faces, 8 layers of cations thick, in a 2×2 cell, at its crystal's own lattice, bare, doped with 1 × (a dopant's neutral group) in the cell. What changes is the dopant.", "A free film of Al2O3, 8 layers of cations thick, with 8 in each, at its crystal's own lattice, doped with 1 × (1 Y for Al) in the cell. What changes is the phase and its face."], "method": "Plane-wave PAW DFT in VASP 6.6.1, with static nuclei and a 600 eV cutoff, on a neutral periodic film of Al63YO96 with 14 Å of vacuum and a dipole correction. It was cut from the crystal's r²SCAN+rVV10 structure (indexed on a cell of 4.750, 4.750 and 12.963 Å at 90.0°, 90.0° and 120.0°), with a face of 9.499 × 10.235 Å at 90.0°. Energies are on a 2×1 k-mesh that is shifted off Γ. There is no vibrational energy, substrate or electrode. The cell has 64 cation sites, 8 in each layer, so the dopants aren't dilute. At each depth the learned potential PET-MAD, with an electrostatic term of ours, searched their sites and surroundings, from the undoped film's r²SCAN+rVV10 structure. The dopants stay in the named layers of cations, or for an anion beside them, and anything that only balances their charge may lie about a layer further. The middle is only 3 layers under a face's, so it isn't the bulk. It is both central layers, which dopants may share, so the sign of the vacuum's step there can depend on which the search took. r²SCAN+rVV10 relaxed the lowest few, with every atom free and steps from PET-MAD, and the other functionals' values are single points on the lowest that keeps the phase, or failing that the lowest. For the solution energy the undoped film takes up 1 cation of bixbyite Y2O3 and gives off 1 cation of corundum. By our own mark, a doped film keeps its phase if the bonds of the half of its cations that lie furthest from the dopants are, as vectors, within 0.16 Å of the undoped film's on average.", "known_errors": ["r²SCAN+rVV10's segregation energies, against 4 estimated from annealed surfaces (Y in ZrO2 and Al2O3, Ca in MgO and Mg in Al2O3): 143% off on average (our mark is 50%), and 3 are too large in size; 4 of 4 have the right sign. This missed our marks. Their trends across dopants, and the solution energies, are unchecked.", "The crystals' ionisation energies in HSE06, one-shot or self-consistent, against 9 from photoemission on oxides and GaN: 7% off on average (our mark is 10%), and 3 are too large in size; the changes between them are 71% off (mark 50%), and 24 of 27 go the right way. This missed our marks.", "A search with twice the effort, from another seed, found a lower form, by over 0.05 eV a cell, in 3 of 35 of the dopants' depths that keep their phase. The largest gain was 1.05 eV a cell, or 70% of their mean solution energy.", "In PBEsol, Quantum ESPRESSO's energies for each area differ from VASP's by 1.1% on average, in 82 of our bare films.", "On average over the 27 of our bare Al2O3 films that had both, one-shot HSE06 differs from self-consistent HSE06 by 0.2% in the energy for each area, +0.06 eV (+0.8%) in the ionisation energy and -0.01 eV (-0.2%) in the gap.", "A dopant's own empty level may be further off. One-shot gaps are wider than self-consistent ones by 10% in TiO2, 32% in CeO2, and within 5% of them in our other compounds that had both.", "A doped film often has several nearly tied forms, and which is lowest can change the vacuum's step by 1 eV, or as much as its whole size."], "thickness_at_the_crystal's_density_nm": 1.39, "segregation_energy_eV_per_Y": {"about": "The film's energy with the dopants there, over that with them in its middle.", "in the top layer": {"r²SCAN+rVV10": -2.52, "r²SCAN": -2.533, "PBEsol": -2.249, "LDA": -2.213, "methods_agree_on_the_sign": "yes"}, "in the second layer": {"r²SCAN+rVV10": -0.715, "r²SCAN": -0.72, "PBEsol": -0.656, "LDA": -0.666, "methods_agree_on_the_sign": "yes"}}, "about_the_sites": "Coordinations are Hoppe's effective ones, with their weighted bond lengths, and charges are Bader's.", "with_the_dopants": {"in the top layer": {"search": "PET-MAD relaxed 174 starts, of which 0 left the phase, and r²SCAN+rVV10 relaxed 1.", "r²SCAN+rVV10_change_in_the_bonds_far_from_them_A": 0.0, "that_change_in_each_layer_from_the_top_A": [0.14, 0.06, 0.02, 0.01, 0.0, 0.0, 0.0, 0.0], "solution_energy_eV_per_Y": {"r²SCAN+rVV10": -0.006, "r²SCAN": 0.058, "PBEsol": 0.074, "LDA": -0.044, "methods_agree_on_the_sign": "no"}, "change_from_the_undoped_film_in_the_top's_vacuum_over_the_bottom's_eV": {"r²SCAN+rVV10": -0.96, "r²SCAN": -0.97, "PBEsol": -0.91, "LDA": -0.91}, "r²SCAN+rVV10_sites": [{"what": "Y", "depth_under_the_top_layer_A": -0.68, "coordination": 4.1, "bond_A": 2.16, "bader_charge_e": 2.21}]}, "in the second layer": {"search": "PET-MAD relaxed 174 starts, of which 0 left the phase, and r²SCAN+rVV10 relaxed 1.", "r²SCAN+rVV10_change_in_the_bonds_far_from_them_A": 0.01, "that_change_in_each_layer_from_the_top_A": [0.11, 0.13, 0.05, 0.03, 0.01, 0.01, 0.0, 0.0], "solution_energy_eV_per_Y": {"r²SCAN+rVV10": 1.799, "r²SCAN": 1.871, "PBEsol": 1.667, "LDA": 1.503, "methods_agree_on_the_sign": "yes"}, "change_from_the_undoped_film_in_the_top's_vacuum_over_the_bottom's_eV": {"r²SCAN+rVV10": 0.08, "r²SCAN": 0.08, "PBEsol": 0.07, "LDA": 0.07}, "r²SCAN+rVV10_sites": [{"what": "Y", "depth_under_the_top_layer_A": 1.37, "coordination": 5.6, "bond_A": 2.183, "bader_charge_e": 2.17}]}, "in the middle": {"search": "PET-MAD relaxed 174 starts, of which 0 left the phase, and r²SCAN+rVV10 relaxed 1.", "r²SCAN+rVV10_change_in_the_bonds_far_from_them_A": 0.02, "that_change_in_each_layer_from_the_top_A": [0.01, 0.01, 0.04, 0.06, 0.1, 0.06, 0.02, 0.01], "solution_energy_eV_per_Y": {"r²SCAN+rVV10": 2.515, "r²SCAN": 2.591, "PBEsol": 2.323, "LDA": 2.169, "methods_agree_on_the_sign": "yes"}, "change_from_the_undoped_film_in_the_top's_vacuum_over_the_bottom's_eV": {"r²SCAN+rVV10": -0.2, "r²SCAN": -0.2, "PBEsol": -0.19, "LDA": -0.19}, "r²SCAN+rVV10_sites": [{"what": "Y", "depth_under_the_top_layer_A": 6.72, "coordination": 5.4, "bond_A": 2.137, "bader_charge_e": 2.18}]}}, "r²SCAN+rVV10_structure_with_the_dopants_in_the_top_layer": {"cell_A": [[9.499, 0.0, 0.0], [0.0, 10.235, 0.0], [0.0, 0.0, 26.8]], "fractional_positions": {"Y": "0.7570 0.6236 0.7390", "O": "0.5613 0.5382 0.7319; 0.6647 0.8091 0.7310; 0.0756 0.5466 0.7270; 0.1715 0.7957 0.7265; 0.6720 0.2972 0.7262; 0.0823 0.0466 0.7262; 0.5784 0.0519 0.7257; 0.1710 0.2961 0.7257; 0.4036 0.7394 0.6924; 0.8482 0.9878 0.6920; 0.9096 0.7448 0.6917; 0.3477 0.9893 0.6916; 0.9035 0.2350 0.6912; 0.4020 0.2384 0.6910; 0.3438 0.4889 0.6901; 0.8560 0.4784 0.6893; 0.6745 0.6724 0.6495; 0.5785 0.4224 0.6476; 0.5781 0.9210 0.6470; 0.1721 0.6709 0.6465; 0.0806 0.9223 0.6460; 0.6736 0.1719 0.6460; 0.1735 0.1706 0.6459; 0.0813 0.4204 0.6454; 0.8278 0.8390 0.5997; 0.4251 0.5902 0.5996; 0.3284 0.8395 0.5991; 0.4238 0.0897 0.5989; 0.9233 0.5896 0.5988; 0.9238 0.0893 0.5987; 0.3293 0.3392 0.5984; 0.8286 0.3390 0.5984; 0.6542 0.5243 0.5585; 0.5980 0.7740 0.5582; 0.5980 0.2746 0.5579; 0.0982 0.7739 0.5578; 0.6539 0.0238 0.5578; 0.1541 0.5241 0.5575; 0.1540 0.0239 0.5574; 0.0984 0.2738 0.5574; 0.8275 0.7084 0.5191; 0.3284 0.7083 0.5190; 0.4240 0.9582 0.5190; 0.4244 0.4589 0.5190; 0.9237 0.9578 0.5189; 0.9239 0.4584 0.5188; 0.8281 0.2080 0.5187; 0.3285 0.2082 0.5186; 0.5784 0.6240 0.4684; 0.6738 0.8739 0.4684; 0.6739 0.3742 0.4683; 0.0781 0.6241 0.4682; 0.1739 0.8738 0.4682; 0.5783 0.1241 0.4682; 0.1740 0.3741 0.4681; 0.0782 0.1238 0.4681; 0.4040 0.8083 0.4295; 0.3482 0.5584 0.4295; 0.9039 0.8082 0.4294; 0.8481 0.5584 0.4294; 0.3482 0.0582 0.4294; 0.4041 0.3084 0.4294; 0.9040 0.3083 0.4294; 0.8481 0.0582 0.4294; 0.6740 0.7427 0.3881; 0.5782 0.4928 0.3881; 0.5781 0.9927 0.3881; 0.6740 0.2427 0.3881; 0.1740 0.7426 0.3881; 0.0782 0.4927 0.3881; 0.1741 0.2426 0.3880; 0.0781 0.9925 0.3880; 0.4239 0.6625 0.3407; 0.8282 0.9124 0.3407; 0.4239 0.1625 0.3407; 0.8283 0.4125 0.3407; 0.3283 0.9124 0.3407; 0.9239 0.6624 0.3407; 0.3283 0.4125 0.3407; 0.9239 0.1624 0.3407; 0.5990 0.3440 0.2953; 0.6532 0.5940 0.2953; 0.6532 0.0940 0.2953; 0.5990 0.8440 0.2953; 0.0990 0.3439 0.2953; 0.0990 0.8439 0.2952; 0.1532 0.5939 0.2952; 0.1532 0.0939 0.2952; 0.4205 0.0370 0.2610; 0.8317 0.7870 0.2610; 0.4206 0.5370 0.2610; 0.8317 0.2870 0.2610; 0.3317 0.7870 0.2610; 0.9204 0.0370 0.2610; 0.3318 0.2870 0.2610; 0.9205 0.5370 0.2610", "Al": "0.5105 0.8887 0.7109; 0.5108 0.3786 0.7107; 0.2352 0.6317 0.7104; 0.7378 0.1324 0.7103; 0.2366 0.1336 0.7101; 0.0181 0.8854 0.7101; 0.0159 0.3796 0.7084; 0.7511 0.8406 0.6652; 0.5042 0.5995 0.6650; 0.2535 0.8470 0.6630; 0.9991 0.0969 0.6625; 0.5001 0.0989 0.6624; 0.9961 0.5991 0.6624; 0.7523 0.3465 0.6622; 0.2531 0.3484 0.6619; 0.7495 0.6654 0.5864; 0.5010 0.4167 0.5848; 0.5012 0.9147 0.5846; 0.2521 0.6642 0.5844; 0.9998 0.9141 0.5843; 0.0011 0.4148 0.5837; 0.7517 0.1645 0.5837; 0.2513 0.1646 0.5837; 0.7505 0.8816 0.5323; 0.5020 0.6331 0.5322; 0.2506 0.8825 0.5320; 0.7503 0.3833 0.5320; 0.0006 0.6334 0.5320; 0.5018 0.1330 0.5319; 0.0016 0.1324 0.5318; 0.2512 0.3831 0.5318; 0.7517 0.6995 0.4553; 0.5005 0.9494 0.4552; 0.2516 0.6994 0.4552; 0.5005 0.4498 0.4552; 0.0004 0.9493 0.4551; 0.0006 0.4496 0.4550; 0.7517 0.1995 0.4550; 0.2516 0.1994 0.4550; 0.7506 0.9173 0.4029; 0.5015 0.6676 0.4029; 0.5015 0.1675 0.4028; 0.2507 0.9174 0.4028; 0.7507 0.4177 0.4028; 0.0014 0.6676 0.4028; 0.2508 0.4176 0.4028; 0.0014 0.1674 0.4028; 0.7495 0.7347 0.3239; 0.5027 0.4847 0.3239; 0.5026 0.9847 0.3239; 0.7495 0.2347 0.3239; 0.2495 0.7346 0.3238; 0.0026 0.9846 0.3238; 0.0027 0.4847 0.3238; 0.2495 0.2346 0.3238; 0.4872 0.6998 0.2762; 0.4872 0.1998 0.2762; 0.7650 0.9497 0.2762; 0.7651 0.4498 0.2762; 0.9871 0.6998 0.2762; 0.9871 0.1997 0.2762; 0.2651 0.9497 0.2762; 0.2651 0.4498 0.2762"}}, "run_times": ["a crystal's r²SCAN+rVV10 relaxation in VASP, with steps from PET-MAD (10 atoms): 409 s on 8 vCPUs (AMD EPYC).", "a search of the faces with the learned potential PET-MAD, 4 runs (40 to 160 atoms): 168 to 1,163 s each on 16 vCPUs (AMD EPYC).", "a film's r²SCAN+rVV10 relaxation in VASP, with steps from PET-MAD (40 atoms): 369 s on 16 vCPUs (AMD EPYC).", "a film's r²SCAN+rVV10 relaxation in VASP, with steps from PET-MAD, 4 runs (160 atoms): 1,207 to 1,842 s each on 32 vCPUs (AMD EPYC).", "a search of the dopants' sites with the learned potential PET-MAD, 6 runs (160 atoms): 166 to 293 s each on 32 vCPUs (AMD EPYC, Intel Xeon).", "a film's single points in VASP, in r²SCAN+rVV10, r²SCAN, PBEsol and the LDA, with Bader's charges by critic2, 4 runs (160 atoms): 3,021 to 4,092 s each on 32 vCPUs (AMD EPYC, Intel Xeon).", "a crystal's single points in VASP, in r²SCAN+rVV10, r²SCAN, PBEsol and the LDA, with Bader's charges by critic2 (40 atoms): 371 s on 16 vCPUs (AMD EPYC).", "a crystal's r²SCAN+rVV10 relaxation in VASP, with steps from PET-MAD (40 atoms): 1,171 s on 32 vCPUs (AMD EPYC).", "a crystal's single points in VASP, in r²SCAN+rVV10, r²SCAN, PBEsol and the LDA, with Bader's charges by critic2 (40 atoms): 1,337 s on 32 vCPUs (AMD EPYC).", "a crystal's single points in VASP, in r²SCAN+rVV10, r²SCAN, PBEsol and the LDA, with Bader's charges by critic2 (10 atoms): 185 s on 8 vCPUs (AMD EPYC)."]}